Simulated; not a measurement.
{"formula": "Hf3Co2", "space_group": "Immm", "property": "plasma frequency and Fermi velocity", "method": {"name": "r²SCAN", "program": "The DFT code and BoltzTraP2 26.3.1", "known_error": "In our tests on 28 metals, its plasma frequencies missed the measured ones by 13% in the median and were mostly too high, most of all in the magnets Fe and FeSn, at 1.7 and 2.6 times the measured."}, "notes": ["BoltzTraP2 interpolated the bands from 1024 irreducible k-points. The sums over the Fermi surface are at 300 K, without spin–orbit coupling. The plasma frequency is Drude's, unscreened. All electrons are taken to have one mean free path λ, which isn't calculated. Correlations that make electrons heavier are left out.", "The remaining notes are on the crystal's structure and ground state.", "r²SCAN puts the magnetic metals Cr, Fe and Co too low in energy beside many of their compounds, so one that has been made can seem unstable, most of all where that element is among its competing phases."], "values": {"plasma_frequency_eV": 3.74, "rms_fermi_velocity_1e5_m_per_s": 3.05, "resistivity_times_mean_free_path_1e-16_ohm_m2": 11.9, "lowest_plasma_frequency_eV": 3.36, "highest_plasma_frequency_eV": 3.94, "resistivity_times_mean_free_path_along_best_axis_1e-16_ohm_m2": 10.9, "resistivity_times_mean_free_path_along_worst_axis_1e-16_ohm_m2": 14.2}, "structure": {"cell": {"a": 4.01, "b": 5.384, "c": 7.865}, "sites": [["Hf", "2a", 0, 0, 0], ["Hf", "4j", 0.5, 0, 0.2986], ["Co", "4h", 0, 0.2216, 0.5]], "relaxed_in": "r²SCAN", "starting_structure": "a calculated one from the Alexandria database"}, "ground_state": {"method": "r²SCAN", "program": "dft", "energy_above_hull_meV_per_atom": 171, "magnetic_order": "none"}, "notes_on_the_results": {"notes": ["The plasma frequency is 3.94 eV along b, 3.88 along c and 3.36 along a, with a root mean square of 3.74. On their own k-mesh, these sums have 0.97 states per eV and atom at the Fermi level.", "The resistivity times λ is 10.9 × 10⁻¹⁶ Ω m² along c, 11.0 along b and 14.2 along a, with a harmonic mean of 11.9."]}, "run_times": {"this_property": ["r²SCAN single point with band energies, 4 runs (5 atoms, 576 k-points): from 36 s (bands at 152 k-points) to 54 s (bands at 381 k-points) on 4 vCPUs (Intel Xeon), summing to 2.9 min.", "r²SCAN single point with band energies (5 atoms, 576 k-points, bands at 1,024 k-points): 22 s on 16 vCPUs (Intel Xeon).", "BoltzTraP2, band interpolation and Boltzmann transport, 3 runs (5 atoms, 5 bands): from 2 s (152 irreducible k-points) to 5 s (1,024 irreducible k-points) on 4 vCPUs (AMD EPYC), summing to 10 s.", "Together these used 18 vCPU-minutes."]}}